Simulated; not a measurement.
{"formula": "Ag2InGaO4", "space_group": "P-3m1", "property": "point defect", "of": {"defect": "Ga vacancy"}, "method": {"name": "HSE06 supercell at one k-point, with the atoms held where r²SCAN left them after a search in PBEsol, and corrected for its size", "program": "VASP 6.6.1, with our DFT code for the band gap and the permittivities, and pydefect 0.10.1 for the correction", "known_error": "This sort of defect wasn't checked systematically, but donors' levels deeper than 0.1 eV were 0.3 eV from measured ones on average, and anion vacancies' 0.5 eV; it binds localised holes less deeply than our study in r²SCAN, by up to 2 eV in the widest gaps."}, "notes": ["Charges from +3 to −3 were calculated, in a supercell of 96 atoms whose images lie 10.8 Å apart. There, at one mean-value k-point, away from Γ, VASP relaxed 30 defect structures with PBEsol, and then, with r²SCAN, the best at each charge that the defect held. A relaxation stops, often at its first step in the second functional, once it is predicted to gain under 4 meV more in the first or 8 meV in the second, and that gain is counted. One that runs out of steps may have up to 50 meV left. The size correction (after Kumagai and Oba) uses a static permittivity of 7.8 to 11.2 by axis.", "At a charge of −1 or above, the vacancy's holes can bond the anions around it in many ways. So further starting structures brought those anions together, or moved one towards the empty site. The most promising new structures, if any, were also relaxed in r²SCAN, and count where it finds them clearly lower. A still lower one isn't ruled out.", "Only the nearest neighbours are listed, so longer bonds may be left out.", "The remaining notes are on the crystal's structure and ground state.", "r²SCAN puts Cu's and Ag's filled d levels too high, so such a compound's gap is typically 0.8 to 1.5 eV too narrow, and can close."], "caution": "Some of these results are doubtful; see the notes after them.", "values": {"host_band_gap_eV": 1.75, "stable_charges": null, "transition_levels": [{"charges": "+1/-1", "above_valence_band_eV": null, "below_conduction_band_eV": null}, {"charges": "-1/-2", "above_valence_band_eV": 1.01, "below_conduction_band_eV": 0.74}, {"charges": "-2/-3", "above_valence_band_eV": null, "below_conduction_band_eV": null}]}, "structure": {"cell": {"a": 3.129, "c": 12.581}, "sites": [["Ag", "2d", "1/3", "2/3", 0.2575], ["In", "1a", 0, 0, 0], ["Ga", "1b", 0, 0, 0.5], ["O", "2d", "1/3", "2/3", 0.0915], ["O", "2d", "1/3", "2/3", 0.4242]], "relaxed_in": "r²SCAN", "starting_structure": "a calculated one from the Open Quantum Materials Database"}, "ground_state": {"method": "r²SCAN", "program": "our DFT code", "energy_above_hull_meV_per_atom": 49, "magnetic_order": "none"}, "notes_on_the_results": {"notes": ["VASP then ran HSE06 on five of the defect's structures and on the perfect cell, with the atoms held. Those are the states that were stable in r²SCAN or might become so, and the hybrid hasn't tested any other charge. The valence-band top is the perfect cell's highest level, moved by r²SCAN's step from its k-point to the true top, and the gap of 1.8 eV is HSE06's by our DFT code.", "A hybrid can put a charge's structures and spins in another order than r²SCAN does, and tends to favour bonds between anions. So any other one that r²SCAN had relaxed was to be repeated too, if by r²SCAN's differences of energy it would come within 0.2 eV of being stable in HSE06, within 0.5 eV at a charge that HSE06 hadn't yet run, or within 0.8 eV where it has more such bonds than r²SCAN's choice. Two such states at a charge of 0 were left out, since r²SCAN holds their carriers only loosely. One of them may be stable all the same. No other came so near.", "The level (+1/−1) isn't settled: at a charge of 0, its hole might trap itself in so polar a crystal, and no distortion that would trap it was calculated. The charge of +1 may not be stable at all, since the state at a charge of 0 may lie lower. (−1/−2) lies 1.01 eV above the valence-band top and 0.74 eV below the conduction-band bottom.", "At a charge of −3, its 6 nearest O (at first 2.04 Å away) move about 0.3 Å outwards. At a charge of −2, with one unpaired electron and 69% of the atoms' spin on one O, its 6 nearest O (at first 2.04 Å away) move about 0.3 Å outwards. At a charge of −1, its 6 nearest O (at first 2.04 Å away) move by up to 0.6 Å outwards and 0.2 Å inwards, and two O have formed a bond of 1.53 Å. At a charge of +1, one O atom nearby moves 2.1 Å, into the empty site, and then has 2 O at 1.48 Å.", "At a charge of +1, HSE06 leaves a force of 1.4 eV/Å, net of any in the perfect cell, on an atom, so that state might gain up to some tenths of an eV by relaxing.", "The charge −2 is stable by only 0.10 eV, which is within this method's error, so it may not be stable at all.", "Separate calculations, on this crystal or similar ones, suggest that, at a charge of −1 or −2, the vacancy may have a lower structure than this search found, in which an atom of another element has left its own site for the empty one. So the values that this is estimated to change most aren't given, and others may be off by some tenths of an eV. The other values and notes are for the structures that were found, which may persist behind a barrier that wasn't calculated."]}, "run_times": {"this_property": ["Our DFT code, r²SCAN single point (8 atoms, 144 k-points): 5 s on 4 vCPUs (Intel Xeon 6975P-C).", "Our DFT code, HSE06 single point with band energies (8 atoms, 225 k-points, bands at 2 k-points): 49 s on 16 vCPUs (AMD EPYC).", "Our DFT code, r²SCAN single point with band energies (8 atoms, 225 k-points, bands at 4 k-points): 5 s on 4 vCPUs (Intel Xeon).", "Our DFT code, r²SCAN DFPT Γ-point phonons, permittivity and Born charges with their ground state (8 atoms, 225 k-points, further k-points of its own for the field's response): 2.6 min on 4 vCPUs (Intel Xeon Platinum 8488C).", "pydefect, finite-size charge corrections, 45 runs: 2 to 6 s each on 4 vCPUs, summing to 1.9 min.", "Its runs, timed or not, include those on the perfect crystal, and the semilocal search for the defect's structures."]}}